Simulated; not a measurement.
{"formula": "Ba4AsPCl2", "space_group": "P2/m", "property": "Bader charges", "method": {"name": "r²SCAN+rVV10, with Bader's analysis of the density", "program": "our DFT code", "known_error": "In our tests on over 100 crystals, our DFT code's and VASP's mean charges of an element differed by 0.01 e in the median, and by about 0.3 e at most, in perchlorates, where our DFT code's match a calculation with all the electrons."}, "notes": ["A Bader charge is not an oxidation state: in a salt it's usually smaller, and in an alloy it also counts how the atoms share the space.", "Our own script averages the atoms' charges, and gives any maximum of the density on a bond between two like atoms of a non-metal or metalloid to those atoms.", "The remaining notes are on the crystal's structure and ground state.", "The gap in r²SCAN+rVV10 is typically 20 to 30% too narrow, by our tests."], "structure": {"cell": {"a": 8.116, "b": 4.685, "c": 7.911, "beta": 110}, "sites": [["Ba", "2m", 0.2603, 0, 0.7716], ["Ba", "2n", 0.2466, 0.5, 0.2298], ["As", "1a", 0, 0, 0], ["P", "1e", 0.5, 0.5, 0], ["Cl", "1f", 0, 0.5, 0.5], ["Cl", "1g", 0.5, 0, 0.5]], "relaxed_in": "r²SCAN+rVV10", "starting_structure": "a calculated one from the Alexandria database"}, "values": {"mean_charges_e": {"Ba": 1.38, "As": -1.85, "P": -1.89, "Cl": -0.88}, "mean_basin_volumes_Å3": {"Ba": 29.9, "As": 45.9, "P": 43.6, "Cl": 36.7}}, "ground_state": {"method": "r²SCAN+rVV10", "program": "our DFT code", "energy_above_hull_meV_per_atom": 1, "magnetic_order": "none"}, "run_times": {"this_property": ["Our DFT code, r²SCAN+rVV10 single point with Bader charges (8 atoms, 128 k-points): 32 s on 4 vCPUs (Intel Xeon)."]}}